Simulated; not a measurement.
{"formula": "C21H23NO5S", "space_group": "P1", "property": "spin–orbit splittings at the band edges", "method": {"name": "r²SCAN with spin–orbit coupling", "program": "dft", "known_error": "In our tests on 11 semiconductors with no atom heavier than tellurium, r²SCAN's split-off energies were typically 5% under the measured ones (in Carrier and Wei, arXiv:cond-mat/0403409), while its gaps are usually too narrow, and its spin splittings have had only one test against measurement (Sakano et al., arXiv:1205.3005)."}, "notes": ["The bands, and so the gap, were made self-consistent with spin–orbit coupling, with no atom moved.", "Coordinates of k are in the reciprocal axes of the conventional cell.", "The remaining notes are on the crystal's structure and ground state.", "In a crystal of molecules, the gap in r²SCAN+rVV10 was typically 35 to 45% narrower than by G₀W₀ in our tests."], "structure": {"cell": {"a": 5.555, "b": 9.384, "c": 10.768, "alpha": 112.1, "beta": 97.53, "gamma": 104.64}, "sites": [["C", "1a", 0, 0, 0], ["C", "1a", 0.0095, 0.7587, 0.7593], ["C", "1a", 0.0002, 0.3363, 0.741], ["C", "1a", 0.0752, 0.7058, 0.532], ["C", "1a", 0.0936, 0.2794, 0.1884], ["C", "1a", 0.0934, 0.1037, 0.1569], ["C", "1a", 0.1742, 0.7744, 0.6746], ["C", "1a", 0.2661, 0.5417, 0.1777], ["C", "1a", 0.275, 0.3837, 0.1438], ["C", "1a", 0.4284, 0.6469, 0.1393], ["C", "1a", 0.451, 0.3327, 0.0705], ["C", "1a", 0.5086, 0.1264, 0.4174], ["C", "1a", 0.5544, 0.1564, 0.705], ["C", "1a", 0.6031, 0.595, 0.0665], ["C", "1a", 0.6149, 0.4392, 0.0333], ["C", "1a", 0.6509, 0.6042, 0.5595], ["C", "1a", 0.7478, 0.6726, 0.7023], ["C", "1a", 0.7785, 0.1852, 0.6409], ["C", "1a", 0.8139, 0.6214, 0.4746], ["C", "1a", 0.864, 0.0369, 0.5868], ["C", "1a", 0.9121, 0.0283, 0.2262], ["H", "1a", 0.0797, 0.3168, 0.8293], ["H", "1a", 0.1522, 0.3626, 0.6901], ["H", "1a", 0.1286, 0.5794, 0.2339], ["H", "1a", 0.2028, 0.7216, 0.4667], ["H", "1a", 0.3772, 0.8416, 0.7207], ["H", "1a", 0.4194, 0.7687, 0.1675], ["H", "1a", 0.3955, 0.0494, 0.6324], ["H", "1a", 0.4649, 0.2123, 0.0445], ["H", "1a", 0.4476, 0.5365, 0.5145], ["H", "1a", 0.4885, 0.2618, 0.7372], ["H", "1a", 0.6345, 0.2858, 0.3365], ["H", "1a", 0.6167, 0.1369, 0.7959], ["H", "1a", 0.6217, 0.6597, 0.769], ["H", "1a", 0.7322, 0.6761, 0.0359], ["H", "1a", 0.7541, 0.4008, 0.9789], ["H", "1a", 0.7046, 0.9293, 0.5147], ["H", "1a", 0.714, 0.0094, 0.1789], ["H", "1a", 0.7375, 0.5689, 0.3633], ["H", "1a", 0.9366, 0.9136, 0.2167], ["H", "1a", 0.9376, 0.0142, 0.6742], ["H", "1a", 0.9353, 0.4419, 0.7785], ["H", "1a", 0.9592, 0.1106, 0.3358], ["H", "1a", 1.0171, 0.0564, 0.5349], ["O", "1a", 0.3472, 0.0998, 0.196], ["O", "1a", 0.3795, 0.9891, 0.3917], ["O", "1a", 0.704, 0.2297, 0.5265], ["O", "1a", 0.8346, 0.0187, 0.929], ["O", "1a", 0.9405, 0.3283, 0.2493], ["N", "1a", 0.4676, 0.2083, 0.3357], ["S", "1a", 0.1481, 0.8474, 0.9397]], "relaxed_in": "r²SCAN+rVV10", "starting_structure": "a measured one from the Crystallography Open Database"}, "values": {"r²SCAN_gap_without_the_coupling_eV": 3.17, "r²SCAN_gap_with_the_coupling_eV": 3.17, "valence_top_at": "zone-boundary point k = (0, 0.5, −0.5)", "conduction_bottom_at": "zone-boundary point k = (0.5, −0.5, 0)", "valence_spin_splitting_meV": 0, "valence_spin_splitting_coefficient_α_eV_Å": "under 0.05", "conduction_spin_splitting_meV": 0, "conduction_spin_splitting_coefficient_α_eV_Å": "under 0.05"}, "ground_state": {"method": "r²SCAN+rVV10", "program": "dft", "energy_above_hull_meV_per_atom": 218, "magnetic_order": "none"}, "notes_on_the_results": {"notes": ["Without the coupling, neither edge is a threefold level that lies clear of the other bands, so no split-off energy is given.", "Spins at the valence edge: the band's two branches lie within 1 meV of each other. Near the zone-boundary point k = (0, 0.5, −0.5) they have no splitting that is linear in k, or one with a coefficient under 0.05 eV Å. The fit gives about 0.015, which is too small to be resolved here.", "Spins at the conduction edge: the band's two branches lie within 1 meV of each other. Near the zone-boundary point k = (0.5, −0.5, 0) they have no splitting that is linear in k, or one with a coefficient under 0.05 eV Å."]}, "run_times": {"this_property": ["r²SCAN single point, 2 runs (51 atoms): 12 s (24 k-points) and 31 s (96 k-points) on 16 vCPUs (AMD EPYC).", "r²SCAN single point with band energies, 3 runs (51 atoms, 24 k-points): from 15 s (bands at 15 k-points) to 28 s (bands at 114 k-points) on 16 vCPUs, summing to 65 s.", "r²SCAN+SOC single point with band energies (51 atoms, 24 k-points, with a search for the band edges over many further k-points): 98 s on 16 vCPUs (AMD EPYC).", "Together these used 55 vCPU-minutes."]}}